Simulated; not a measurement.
{"formula": "Hg3(SO4)2(OH)2·H2O", "space_group": "C2/c", "property": "spin–orbit splittings at the band edges", "method": {"name": "r²SCAN with spin–orbit coupling", "program": "dft", "known_error": "In our tests on 11 semiconductors with no atom heavier than tellurium, r²SCAN's split-off energies were typically 5% under the measured ones (in Carrier and Wei, arXiv:cond-mat/0403409), while its gaps are usually too narrow, and its spin splittings have had only one test against measurement (Sakano et al., arXiv:1205.3005)."}, "notes": ["The bands, and so the gap, were made self-consistent with spin–orbit coupling, with no atom moved.", "The crystal has an inversion, which with time reversal keeps every level twofold, so no band's spins are split.", "Coordinates of k are in the reciprocal axes of the conventional cell.", "The remaining notes are on the crystal's structure and ground state.", "The gap in r²SCAN+rVV10 is typically 20 to 30% too narrow, by our tests."], "structure": {"cell": {"a": 7.032, "b": 8.95, "c": 14.352, "beta": 98.94}, "sites": [["Hg", "4c", 0.25, 0.25, 0], ["Hg", "8f", 0.2525, 0.0654, 0.3509], ["H", "8f", 0.0929, 0.263, 0.7885], ["H", "8f", 0.0928, 0.3088, 0.1507], ["S", "8f", 0.221, 0.0893, 0.6045], ["O", "4e", 0, 0.6708, 0.25], ["O", "8f", 0.0863, 0.1617, 0.5297], ["O", "8f", 0.1217, 0.0033, 0.6696], ["O", "8f", 0.1382, 0.4972, 0.9363], ["O", "8f", 0.1577, 0.2887, 0.3384], ["O", "8f", 0.2226, 0.3341, 0.1383]], "relaxed_in": "r²SCAN+rVV10", "starting_structure": "a measured one from the Crystallography Open Database"}, "values": {"r²SCAN_gap_without_the_coupling_eV": 2.37, "r²SCAN_gap_with_the_coupling_eV": 2.33, "valence_top_at": "near k = (0, 0.5, 0)", "conduction_bottom_at": "Γ", "valence_spin_splitting_meV": 0, "valence_spin_splitting_coefficient_α_eV_Å": 0, "conduction_spin_splitting_meV": 0, "conduction_spin_splitting_coefficient_α_eV_Å": 0}, "ground_state": {"method": "r²SCAN+rVV10", "program": "dft", "energy_above_hull_meV_per_atom": 0, "magnetic_order": "none"}, "notes_on_the_results": {"notes": ["Without the coupling, neither edge is a threefold level that lies clear of the other bands, so no split-off energy is given."]}, "run_times": {"this_property": ["r²SCAN single point (40 atoms, 24 k-points): 22 s on 4 vCPUs (AMD EPYC).", "r²SCAN single point (40 atoms, 96 k-points): 16 s on 16 vCPUs (AMD EPYC).", "r²SCAN single point with band energies, 2 runs (40 atoms, 24 k-points): 10 s (bands at 14 k-points) and 23 s (bands at 79 k-points) on 16 vCPUs (AMD EPYC).", "r²SCAN+SOC single point with band energies (40 atoms, 24 k-points, with a search for the band edges over many further k-points): 30 s on 16 vCPUs (AMD EPYC).", "Together these used 23 vCPU-minutes."]}}